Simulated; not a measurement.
{"formula": "BaAgMnSe3", "space_group": "P2_1/m", "property": "magnetic ground state among collinear orders", "method": {"name": "r²SCAN", "program": "dft", "known_error": "On metals of V to Ni other than oxides and halides in our tests, it told rightly whether a magnet has a net moment or is an antiferromagnet in 82 of 96, made strong magnets' net moments 14% too large on average, and gave moments to 13 of 22 that have no magnetic order. Its competing phases and elements may have used any of our builds. Put on one zero, their energies agreed within 0.13 meV per atom in nine of ten, but about one magnetic run in fifty ended in another state."}, "notes": ["The moments are spins alone, and a site's is that within a sphere whose radius is about 0.4 of its atom's shortest bond.", "A label such as Se1 counts that element's sites, in the structure's order.", "The polarisation is averaged over about 0.1 eV.", "Moments that are too large can reverse the polarisation's sign, as they do in iron.", "In our tests r²SCAN made most magnetic metals' net moments too large, a few by over half. A weak moment can be several times too large, and even a large one may not be real.", "Without a U, r²SCAN can turn an insulating sulfide or selenide with moments into a metal, as r²SCAN did GaV₄S₈ in our tests, though most such metals had no gap in HSE06 either."], "caution": "Some of these results are doubtful; see the notes after them.", "values": {"magnetic_order": "ferromagnetic", "kind_of_order_is_decided_in_this_method": true, "net_moment_μB_per_formula_unit": 4.0, "magnetisation_T": 0.31, "site_moments_μB": {"Mn": 3.99, "Se1": -0.04, "Se2": -0.13, "Se3": -0.05}, "spin_polarisation_at_fermi_level_percent": 96, "list_of_orders": [{"order": "parallel spins", "energy_meV_per_magnetic_atom": 0}, {"order": "spins opposed in none of the Mn–Mn pairs at 3.92 Å, none at 7.00 Å and all at 7.18 Å", "energy_meV_per_magnetic_atom": 5.4}, {"order": "spins opposed in none of the Mn–Mn pairs at 3.92 Å, all at 7.00 Å and none at 7.18 Å", "energy_meV_per_magnetic_atom": 8.6}, {"order": "spins opposed in none of the Mn–Mn pairs at 3.92 Å, all at 7.00 Å and all at 7.18 Å", "energy_meV_per_magnetic_atom": 8.7}, {"order": "spins opposed in all of the Mn–Mn pairs at 3.92 Å, none at 7.00 Å and none at 7.18 Å", "energy_meV_per_magnetic_atom": 44}]}, "structure": {"cell": {"a": 8.06, "b": 4.183, "c": 9.393, "beta": 109.32}, "sites": [["Ag", "2e", 0.0879, 0.25, 0.0955], ["Ba", "2e", 0.2269, 0.25, 0.7607], ["Mn", "2e", 0.6792, 0.25, 0.6516], ["Se", "2e", 0.1094, 0.25, 0.3788], ["Se", "2e", 0.5452, 0.25, 0.3701], ["Se", "2e", 0.7186, 0.25, 0.9397]], "relaxed_in": "r²SCAN", "starting_structure": "a calculated one from the Open Quantum Materials Database"}, "ground_state": {"method": "r²SCAN", "program": "dft", "energy_above_hull_meV_per_atom": 75}, "notes_on_the_results": {"notes": ["By their coarse meshes of k-points, the list's energies can be several meV off.", "This is the lowest state found from ten collinear starts. The list's distances and energies, per Mn, are from rougher runs with fewer k-points, on the structure relaxed from parallel spins. With the full k-points, and relaxed only where that promised a gain, the best other state lies 5.8 meV per Mn higher. The list leaves out further states, from +23 up.", "The minority spin has a gap of 1.15 eV, with the Fermi level within 0.05 eV of its lower edge."]}}